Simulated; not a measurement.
{"formula": "KAu(SeO4)2", "space_group": "C2/m", "property": "Mössbauer parameters", "of": {"nucleus": "197Au"}, "method": {"name": "r²SCAN", "program": "dft", "known_error": "Those of linear gold(I) were 11 to 38% too small, and those of square-planar gold(III) up to 1.9 mm/s off, most of all where the measured one is near zero."}, "notes": ["Spin–orbit coupling is left out, which can move the gradients at and beside Au. In our tests it moved some heavy elements' by next to nothing, and Bi's in Bi₂Se₃ by over half.", "The remaining notes are on the crystal's structure and ground state.", "In our tests on compounds of Rh, Ir, Pd, Pt or Au with oxygen or a halogen, the gap in r²SCAN was typically 30 to 50% narrower than HSE06's, which may itself be too wide."], "structure": {"cell": {"a": 10.766, "b": 5.249, "c": 7.172, "beta": 117.15}, "sites": [["K", "2a", 0, 0, 0], ["Au", "2d", 0, 0.5, 0.5], ["Se", "4i", 0.2009, 0, 0.6613], ["O", "4i", 0.1717, 0, 0.4201], ["O", "4i", 0.3601, 0, 0.8408], ["O", "8j", 0.1194, 0.2485, 0.7164]], "relaxed_in": "r²SCAN", "starting_structure": "a calculated one, made by putting other elements into a structure from the Materials Project or the Crystallography Open Database and relaxing it with the learned potential PET-OMat"}, "values": {"sites": {"Au": {"isomer_shift_mm_per_s": null, "quadrupole_splitting_mm_per_s": -0.58, "Vzz_1e21_V_per_m2": -5.31, "asymmetry": 0.42, "Vzz_axis": "at 65° to its shortest bond (to O)"}}}, "ground_state": {"method": "r²SCAN", "program": "dft", "energy_above_hull_meV_per_atom": 0, "magnetic_order": "none"}, "notes_on_the_results": {"notes": ["The parameters are for atoms at rest. Velocities are for the γ ray of 77.3 keV. The splitting has the sign of eQVzz, for the ground level's tabulated quadrupole moment Q of +547 mb (Stone, IAEA, INDC(NDS)-0833, 2021).", "At Au the isomer shift comes out as −0.04 mm/s.", "By Löwdin's projections in the DFT code, Au's d orbitals hold 8.96 electrons, and dxy + dx²−y² − (dxz + dyz)/2 − dz² is −0.36, with z along the axis of Vzz. These counts move charge from anions to cations, so they compare only between sites with like neighbours, and to about 0.03 electron. A positive imbalance makes Vzz more positive, but uneven p orbitals, which aren't counted, often outweigh it.", "The isomer shift is against a source in Pt, from the density at the nucleus by a straight line that is fitted to the measured shifts of 12 sites. It misses those by nearly a fifth of their range, so the shift isn't given as a value."]}, "run_times": {"this_property": ["r²SCAN single point with electric field gradients (12 atoms, 240 k-points): 26 s on 4 vCPUs (Intel Xeon).", "r²SCAN single point (12 atoms, 240 k-points): 23 s on 4 vCPUs (Intel Xeon).", "Together these used 3.3 vCPU-minutes."]}}